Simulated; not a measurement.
{"formula": "Ba2CaCl6", "space_group": "Immm", "property": "Bader charges", "method": {"name": "r²SCAN+rVV10, with Bader's analysis of the density", "program": "our DFT code", "known_error": "In our tests on over 100 crystals, our DFT code's and VASP's mean charges of an element differed by 0.01 e in the median, and by about 0.3 e at most, in perchlorates, where our DFT code's match a calculation with all the electrons."}, "notes": ["A Bader charge is not an oxidation state: in a salt it's usually smaller, and in an alloy it also counts how the atoms share the space.", "Our own script averages the atoms' charges, and gives any maximum of the density on a bond between two like atoms of a non-metal or metalloid to those atoms.", "The remaining notes are on the crystal's structure and ground state.", "The gap of a halide in r²SCAN+rVV10 is typically 25 to 35% too narrow, by our tests."], "values": {"mean_charges_e": {"Ba": 1.62, "Ca": 1.66, "Cl": -0.82}, "mean_basin_volumes_Å3": {"Ba": 26.0, "Ca": 14.1, "Cl": 32.1}}, "structure": {"cell": {"a": 5.041, "b": 7.127, "c": 14.874}, "sites": [["Ba", "4i", 0, 0, 0.3358], ["Ca", "2a", 0, 0, 0], ["Cl", "4h", 0, 0.2711, 0.5], ["Cl", "8l", 0, 0.2399, 0.1577]], "relaxed_in": "r²SCAN+rVV10", "starting_structure": "a calculated one from the Alexandria database"}, "ground_state": {"method": "r²SCAN+rVV10", "program": "our DFT code", "energy_above_hull_meV_per_atom": 45, "magnetic_order": "none"}, "notes_on_the_results": {"notes": ["The basins leave out 3% of the cell, where the density is under 0.001 electrons per bohr³."]}, "run_times": {"this_property": ["Our DFT code, r²SCAN+rVV10 single point with Bader charges (9 atoms, 144 k-points): 25 s on 4 vCPUs (Intel Xeon)."]}}